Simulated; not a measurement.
{"step": "BBB* → B2* + B*", "face": "Ru(10-15)", "about": "Part of a survey of atoms and small clusters of C, B, Si and P, some with N or O, which a precursor or co-reactant might leave in the thermal atomic layer deposition of Ru on itself. The slab was cut from the crystal at rev-vdW-DF2's lattice (a = 2.711, c = 4.276 Å), and is 7.2 Å thick, with its lowest 50% of atoms held. It has narrow (0001) terraces, between steps of both close-packed sorts. In rev-vdW-DF2's tests of this slab with Cl, CO and an adatom, a finer k-mesh than the energies' moved an energy of adsorption by up to 0.01 eV (0.6%), a wider cell (where the site was the same) by 0.01 eV (0.6%), and more held layers by 0.13 eV (7.0%), where the percentages are of those energies' mean size.", "method": "Plane-wave PAW DFT in our DFT code. rev-vdW-DF2 made the structures and vibrations, from starts that learned potentials proposed, and r²SCAN+rVV10, optB88-vdW and RPBE are single points on those structures. optB88-vdW is close kin to rev-vdW-DF2, so their agreement shows little, and RPBE has no dispersion, so it binds large fragments too weakly. A star marks what is adsorbed. Each fragment is alone in its cell on a clean face, where a film that grows is crowded and rough. Energies are electronic, with no zero-point energy unless they say so. The slab is Ru80, with its lowest 40 atoms held, in a cell of 1.35 nm² by 20 Å, with a dipole correction. Its k-mesh is 2×2 shifted for structures and 3×3 for energies, which are extrapolated from a Gaussian smearing of 0.2 eV. Each energy had a search for lower electronic states. rev-vdW-DF2's also tested for a magnet, and the other methods have spin only where it found one. Wavenumbers are with the slab held still, so by the reduced mass the stretch of a bond to one of its atoms is too low, by up to about half where that atom is much the lighter. Reactants and products are each at their lowest found, and apart, from runs that aren't among those timed here. Atoms count as bonded within 1.22 times the sum of their covalent radii plus 0.1 Å, and hollows of different stacking aren't told apart.", "search": "The learned potential PET-MAD began 18 scans and 40 guesses with the bonds half made, and refined the lowest, which it also tried at 24 other places. Another learned potential climbed from 32 copies of the lowest tops. DFT tried 2 of the lowest paths, and a lower one may exist. Moves between sites and conformers are taken to be faster than the step. One calculator jumped between all these structures, which is the likely cause of any warning on its trajectory's energy.", "known_errors": ["Against 15 barriers of small molecules on Ru, Rh, Ir and NiAl, derived from measurements (three are those of functionals that match molecular beams, one of them RPBE), the mean absolute error was 0.41 eV (46% of the mean size) in rev-vdW-DF2, 0.50 (55%) in r²SCAN+rVV10, 0.35 (39%) in optB88-vdW and 0.16 (18%) in RPBE. On average rev-vdW-DF2 put the 7 from the gas 0.56 eV (77%) too low, the 5 splittings on the surface 0.29 eV (31%) too low and the 3 recombinations 0.28 eV (22%) too high. In rev-vdW-DF2, 29 differences between them of over 0.2 eV (0.87 on average) were 58% off, and 86% had the right sign. So rev-vdW-DF2 missed our pass mark (0.2 eV and 25%, with differences under 50% off and 85% right in sign). RPBE met it. Trends between faces are barely tested. No measured case had a halogen, a precursor or a large ligand, or was on Mo or a silicide.", "No measured case had B, Si, P, a bare cluster or a C–C scission, and the error in an energy of formation grows with each atom.", "A random 162 steps were searched again on PET-MAD alone, about three times as hard and from another seed. In rev-vdW-DF2 its top was over 0.1 eV lower (about 14% of a typical barrier) in 24, and that much higher in 11. Only 10 of the lower ones were converged saddles that lead to the products, and those were at most 0.5 eV lower.", "As a test of the program alone, VASP made r²SCAN+rVV10 single points on the same structures for 1099 steps of smaller fragments without spin. Its barriers differed from our DFT code's by a mean 0.004 eV (0.6% of their mean size), and by at most 0.03."], "outcome": "The top is a saddle that was converged on DFT's forces, with a negative curvature along its mode. DFT relaxations from its two sides gave the structures before and after it. Those could stop at 0.05 eV/Å, so either may be a shelf and no true minimum.", "top_above_the_reactants_eV": {"rev-vdW-DF2": 0.63, "r²SCAN+rVV10": 0.58, "optB88-vdW": 0.62, "RPBE": 0.78, "range": "0.20 eV, 31% of their mean size (0.05 eV without RPBE)"}, "reaction_energy_eV": {"rev-vdW-DF2": 0.14, "r²SCAN+rVV10": -0.04, "optB88-vdW": 0.17, "RPBE": 0.33, "range": "0.37 eV, 218% of their mean size (0.21 eV without RPBE)", "signs": "differ"}, "rates": {"about": "By transition-state theory, at kT/h over the highest in free energy of the top and the two sides, with no tunnelling, diffusion or count of equivalent paths. Where two fragments meet, a constant is per site, and is to be multiplied by both coverages. The adsorbate's atoms vibrate harmonically on a rigid slab, with imaginary modes and those under 50 cm⁻¹ raised to that, which understates the entropy of what is loosely bound.", "°C": [200, 300, 400], "forward": {"rev-vdW-DF2_zero_point_change_to_the_top_eV": 0.0, "rev-vdW-DF2_prefactor_over_the_top_at_300_°C_per_s": "3.7e+12", "log10_rate_constant_per_s": {"rev-vdW-DF2": [5.9, 7.0, 7.9], "r²SCAN+rVV10": [6.4, 7.5, 8.3], "optB88-vdW": [5.9, 7.1, 7.9], "RPBE": [4.3, 5.8, 6.8], "range": [2.1, 1.7, 1.5], "range_without_RPBE": [0.5, 0.5, 0.4]}}, "backward": {"rev-vdW-DF2_zero_point_change_to_the_top_eV": -0.02, "rev-vdW-DF2_prefactor_over_the_top_at_300_°C_per_s": "5.5e+12", "log10_rate_constant_per_s": {"rev-vdW-DF2": [7.7, 8.6, 9.2], "r²SCAN+rVV10": [6.4, 7.5, 8.3], "optB88-vdW": [8.1, 8.9, 9.5], "RPBE": [8.1, 8.9, 9.5], "range": [1.7, 1.4, 1.2], "range_without_RPBE": [1.7, 1.4, 1.2]}}}, "in_rev-vdW-DF2": {"apart": {"BBB*": "B to 5 Ru (×2); B to 4 Ru", "B*": "B to 4 Ru", "B2*": "B to 5 Ru; B to 3 Ru"}, "along_the_path": {"before": {"eV_against_the_top_on_the_structures_mesh": -0.63, "parting_B2–B3_Å": 1.7, "bonded": "B to 5 Ru (×2); B to 4 Ru"}, "top": {"eV_against_the_top_on_the_structures_mesh": 0.0, "parting_B2–B3_Å": 1.93, "bonded": "B to 3 Ru; B to 2 Ru; B to 4 Ru"}, "after": {"eV_against_the_top_on_the_structures_mesh": -0.21, "parting_B2–B3_Å": 2.88, "bonded": "B to 3 Ru; B to 4 Ru; B to 5 Ru"}}, "at_the_top": {"bonds_to_the_slab_Å": {"B1–Ru(s)": [2.05, 2.1, 2.29], "B2–Ru(s)": [1.98, 2.23], "B3–Ru(s)": [2.13, 2.13, 2.15, 2.17]}, "own_bonds_Å": {"B1–B2": 1.63, "B2–B3": 1.93}, "bader_charge_e": -0.19, "bader_charges_e": {"B1": -0.0, "B2": -0.1, "B3": -0.09}, "work_function_eV": {"clean": 4.87, "with_it": 5.02}, "d_band_centre_of_the_bonded_atoms_when_clean_eV": -1.46, "largest_move_of_a_slab_atom_Å": 0.2, "wavenumbers_cm-1": "57i 331 367 389 437 449 499 612 971", "structure_Å": "B1 0.00 0.00 0.13; B2 1.20 -0.99 0.61; B3 1.43 -2.82 0.05; Ru(s) 0.25 1.18 -1.54; Ru(s) 0.56 -1.58 -1.44; Ru(s) -1.89 -0.47 -0.65; Ru(s) 3.01 -1.37 -0.09; Ru(s) 0.85 -4.29 -1.44; Ru(s) 3.14 -4.08 -0.11"}}, "run_times": ["a search for a fragment's poses with the learned potential PET-MAD (83 atoms): 387 s on 16 vCPUs (Intel Xeon).", "a search for a step's saddles with the learned potential PET-MAD (83 atoms): 611 s on 16 vCPUs (Intel Xeon).", "rev-vdW-DF2 search for a saddle and its ends in our DFT code, with the learned potential PET-MAD choosing the steps (83 atoms): 999 s on 16 vCPUs (Intel Xeon).", "rev-vdW-DF2 relaxation of a slab in our DFT code (80 atoms): 45 s on 16 vCPUs (AMD EPYC).", "rev-vdW-DF2 single point on a slab in our DFT code, with a search for lower electronic states, 3 runs (80 to 83 atoms): 34 to 508 s each on 16 vCPUs (AMD EPYC, Intel Xeon).", "r²SCAN+rVV10 single point on a slab in our DFT code, with a search for lower electronic states, 2 runs (80 to 83 atoms): 133 to 293 s each on 16 vCPUs (AMD EPYC, Intel Xeon).", "optB88-vdW single point on a slab in our DFT code, with a search for lower electronic states, 2 runs (80 to 83 atoms): 45 to 89 s each on 16 vCPUs (AMD EPYC, Intel Xeon).", "RPBE single point on a slab in our DFT code, with a search for lower electronic states, 2 runs (80 to 83 atoms): 31 to 38 s each on 16 vCPUs (AMD EPYC).", "searches for saddles and their ends with a learned potential, and not DFT (83 atoms): 27 s on one shared H100.", "rev-vdW-DF2 force constants of an adsorbate by finite differences in our DFT code (83 atoms): 491 s on 16 vCPUs (Intel Xeon)."]}